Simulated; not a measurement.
{"property": "binding energies and charge levels of a defect pair", "host": "wurtzite GaN", "formula": "GaN", "space_group": "P6_3mc", "defect": "Ge on a site of Ga next to In on a site of Ga", "symbol": "Ge_Ga–In_Ga", "method": "The defects' values and the gaps are calculated by DFT, and not measured. The main ones are the hybrid HSE06's, with r²SCAN's beside them where those were obtained. The program is the DFT code, a plane-wave PAW code, at 420 eV, with one mean-value k-point in each supercell. In every functional the cell is held at r²SCAN's lattice, and the host's sites and the distances between them are r²SCAN's. At each charge r²SCAN relaxed many starts in the small cell (sites, bonds made or broken, spins and random moves), and the best of those in the main cell. HSE06 then relaxed the best few at the charges that might be stable, with further starts where a carrier might settle on one atom. Charged cells have Kumagai and Oba's correction (Phys. Rev. B 89, 195205), by our own code, with the static permittivity. Band edges are the perfect crystal's in the same functional, a hybrid's from a coarse mesh plus r²SCAN's change to a fine one, and they aren't shifted to the measured gap. As a check of the size, r²SCAN's lowest structures were relaxed again in the large cell. There is no spin–orbit coupling, dispersion term or vibrational energy. Each run's spin is collinear and fixed. Open shells with no net spin were tried only on dangling bonds in a covalent crystal, or where some moments had turned over by themselves. Holes on separate anions were mostly tried only with parallel spins, so their net spin is undecided.", "known_error": "Against 60 measured levels of pairs, most of them in Si and none a deep one in an oxide, this method's HSE06 missed by 0.09 eV on average and by at most 0.42, so close levels or spins may be in the wrong order, and 14 of the 60 came out metastable or at or beyond a band's edge. Against 18 measured binding energies HSE06 missed by 0.21 eV on average and by at most 0.74, nearly always binding too strongly. Other functionals' values weren't checked against measurements. Levels in wide-gap oxides and nitrides are probably less sure, since they move with the share of exact exchange. The large cell moved about 95% of r²SCAN's levels and bindings by 0.09 eV or less, though it tends to move a layered host's further. Searching 61 defects again, with three times the random moves, found a lower state in HSE06 for 5 of them, by 0.2 to 0.5 eV, and at 7 of 183 stable charges.", "definitions": "The two parts are nearest neighbours of their kinds of site, and an interstitial lies beside its partner or on an atom beside it. A binding energy is the separate parts' energy less the pair's, so it's positive where they attract. At a fixed charge the parts share it in the cheapest way that their counted states allow, which may leave a hole (h⁺) or an electron (e⁻) to the crystal. At a given Fermi level each has its own stable charge, and electrons come and go at that level. A neutral defect is the lowest of its neutral state and its charged ones with their carriers given to the crystal, at the band's edge or self-trapped. Each charge has the lowest sites, shape and spin that were found for it, so a level may join states on unlike sites. Levels are thermodynamic. Stable charges, structures and unlabelled values are HSE06's. A level at or just beyond an edge is of a localised state, and may lie inside the real gap, above all where HSE06's is too narrow. Another functional's values are for the same charges, from its own valence band, and may lie outside its own gap. They're left out where no such state was obtained in it, or its lowest isn't counted. A state isn't counted if a carrier has over 30% of its weight spread on the far half of the atoms, so shallow, hydrogen-like levels are missing, and such a donor or acceptor shows as charged across the gap. Nor is one in which the host breaks down at an extreme charge, by joining its anions with more holes than the parts bring or by further atoms leaving their sites, though most that have a milder charge's shape do count, as do most pairs with v_O at +2. Such states weren't searched in full. A state's energy is its cell's less the perfect cell's, with its electrons exchanged at the valence band's top and no reservoir for its atoms. Its nearest atoms are in Å from its middle. An atom's moment is the spin in its share of the cell, which can be a neighbour's dangling bond's. A small v is a vacancy.", "notes_with_values_in_HSE06_unless_they_name_another_method": [], "band_gap_eV": {"HSE06": 3.2, "r2SCAN": 2.35}, "binding_energies": {"at_fixed_charge": [{"reaction": "Ge_Ga(+1) + In_Ga(0) → Ge_Ga–In_Ga(+1)", "binding_eV": {"HSE06": 0.04, "r2SCAN": 0.04, "r2SCAN_in_the_large_cell": 0.03}}], "by_fermi_level_in_HSE06": [{"fermi_level": "the valence band's top", "reaction": "Ge_Ga(+1) + In_Ga(0) → Ge_Ga–In_Ga(+1)", "binding_eV": {"HSE06": 0.04}}, {"fermi_level": "mid-gap", "reaction": "Ge_Ga(+1) + In_Ga(0) → Ge_Ga–In_Ga(+1)", "binding_eV": {"HSE06": 0.04}}, {"fermi_level": "the conduction band's bottom", "reaction": "Ge_Ga(+1) + In_Ga(0) → Ge_Ga–In_Ga(+1)", "binding_eV": {"HSE06": 0.04}}], "between_neutral_defects_in_HSE06": {"binding_eV": {"HSE06": 0.04}, "with_their_carriers_in_the_crystal": ["Ge_Ga–In_Ga(+1)", "Ge_Ga(+1)"]}, "further_apart_in_r2SCAN": {"charge": 1, "about": "Some pairings beyond nearest neighbours, on the nearest pair's kinds of site, each relaxed once at its spin, with no search. A negative energy means that it's bound more strongly.", "pairings": [{"sites_apart_Å": 4.5, "energy_above_the_nearest_pair_eV": {"r2SCAN": 0.04}}]}}, "stable_charges_in_HSE06": [1], "charge_transition_levels": [], "parts_alone": {"Ge_Ga": {"stable_charges_in_HSE06": [1], "charge_transition_levels": []}, "In_Ga": {"stable_charges_in_HSE06": [0], "charge_transition_levels": []}}, "states": [{"method": "HSE06", "charge": 1, "stable_for_fermi_levels_eV": [0.0, 3.2], "net_spin_μB": 0, "structure": "One Ge lies on a 4-fold site of Ga, with 4 N at 1.86 to 1.89 Å. One In lies on a 4-fold site of Ga, with 4 N at 2.09 to 2.14 Å. Those two atoms are 3.24 Å apart.", "energy_eV": {"HSE06": -2330.268}, "of_which_Kumagai_Oba_correction_eV": 0.243, "nearest_atoms": ["Ge -0.82 -1.40 0.00", "In 0.82 1.40 0.00", "N -0.91 0.33 -0.66", "N -2.34 -2.29 -0.61", "N 0.74 -2.25 -0.61", "N -0.79 -1.37 1.89", "N 0.80 3.37 -0.69", "N 2.52 0.40 -0.68", "N 0.80 1.38 2.10"]}], "search": {"charges_tried": [-1, 0, 1, 2, 3], "r2SCAN_relaxations_in_the_small_cell": 201, "r2SCAN_relaxations_in_the_main_cell": 12, "HSE06_relaxations": 1}, "host_crystal": {"lattice": "relaxed in r²SCAN", "primitive_cell_Å": ["3.1830 0.0000 0.0000", "-1.5915 2.7566 0.0000", "0.0000 0.0000 5.1833"], "atoms_Å": ["Ga 0.0000 1.8377 0.0001", "Ga 1.5915 0.9189 2.5917", "N 0.0000 1.8377 1.9530", "N 1.5915 0.9189 4.5447"], "static_permittivity_in_r2SCAN_xx_yy_zz": [9.6, 9.6, 10.6], "supercells": {"small": {"atoms": 72, "nearest_image_Å": 9.9}, "main": {"atoms": 156, "nearest_image_Å": 12.6, "matrix": [[3, -1, 1], [-2, -3, 2], [1, -2, -2]], "k_point": [0.23, 0.27, 0.25]}, "large": {"atoms": 312, "nearest_image_Å": 16.4}}}, "run_times": ["search of many r²SCAN relaxations, four at a time, in the small cell, 8 runs (72 atoms): 504 to 1,255 s each on 16 vCPUs (AMD EPYC).", "r²SCAN relaxation, in the main cell, 17 runs: 49 to 178 s each on 8 vCPUs (AMD EPYC, Intel Xeon).", "HSE06 band edges, in the primitive cell (4 atoms): 11 s on 32 vCPUs (AMD EPYC).", "r²SCAN band edges, in the primitive cell, 2 runs (4 atoms): 6 to 9 s each on 32 vCPUs (AMD EPYC).", "HSE06 relaxation, in the main cell, 2 runs: 6 s each on one H100.", "r²SCAN relaxation, in the large cell: 58 s on 32 vCPUs (AMD EPYC).", "r²SCAN relaxation, in the large cell: 5 s on one H100."]}